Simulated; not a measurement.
{"material": "Pm-3m CuAu₃(111) on Fd-3m LiGa(111)", "family": "joints between two conductors", "design": {"substrate": "LiGa", "film": "CuAu3", "fit": 1}, "method": "One abrupt interface between two stoichiometric slabs in vacuum, at 0 K, with the film strained to the substrate. Indices are on the axes of each space group's standard setting. Each crystal was relaxed beforehand in r²SCAN+rVV10 in VASP. The learned potential PET-MAD ranked its faces and endings, and with D3 chose the arrangement, and but for magnetic metals and some other magnets set the film's thinning and inner displacements and each slab's far face, which DFT holds as they are. r²SCAN+rVV10 in our DFT code (PAW, 480 eV, dipole correction) relaxed up to 6 Å on each side of the interface, and the same atoms of each slab alone, for up to three pairs of endings. The values are those of the pair with the highest work of separation less the cost of its two cuts, which is the potential's less what the bare slabs gain in DFT.", "check_against_measurements": {"summary": "The works were compared with published values for 30 pairs. The 6 pairs of solid elements, whose values rest on estimated surface energies, were 0.27 J/m² off (root mean square), but the 24 of a metal on a carbide, nitride or boride, mostly measured as liquid drops and then raised by 28% (the median by which the solid metals' calculated surface energies exceed their liquids' measured surface tensions), were 1.3 J/m² too high on average, and their differences hardly beat predicting none (1.15 against 1.26 J/m²). The work functions of 41 faces, nearly all of elements, were 0.31 eV off, and 0.11 eV too low on average. Works between other compounds, and the distance, are unchecked. About a fifth of the library was added after this comparison: most of its magnets, ordered alloys and semimetals, every crystal of over 24 atoms, and those with Pr, Nd or a noble gas.", "properties": {"work of separation": {"bar": "missed, with an error in a change of 1.18 J/m², against a bar of 0.45 and 1.44 for predicting no change", "least_change_taken_as_resolved": "1.45 J/m²"}, "contact potential": {"bar": "missed, with an error in a change of 0.41 eV, against a bar of 0.30 and 0.82 for predicting no change", "least_change_taken_as_resolved": "0.45 eV"}}}, "warnings": ["Nothing tests how far the two crystals would react in time, or whether this interface could be grown. Other faces, endings or oxygen contents can give very different values."], "caution": "Some of these results are doubtful; see the notes after them.", "substrate": {"formula": "LiGa", "space_group": "Fd-3m", "lattice_lengths_A": [6.139, 6.139, 6.139], "face": "(111)", "cells_in_the_ending": 1, "outer_planes_before_relaxing": "Li, Ga at 0.9 Å, Ga at 1.8 Å, Li at 2.7 Å", "on_the_relaxed_bare_face": "each element's outermost atom lies at a depth of 0.0 Å for Li and 1.1 Å for Ga", "bare_work_function_eV": 3.13}, "film": {"formula": "CuAu3", "space_group": "Pm-3m", "lattice_lengths_A": [3.999, 3.999, 3.999], "face": "(111)", "cells_in_the_ending": 1, "outer_planes_before_relaxing": "CuAu₃, CuAu₃ at 2.3 Å", "on_the_relaxed_bare_face": "each element's outermost atom lies at a depth of 0.0 Å for Au and 0.2 Å for Cu", "note": "The lattice lengths are the unstrained crystal's, and the bare levels the strained film's.", "bare_work_function_eV": 5.11}, "fit": "4 cells of CuAu₃(111) on 7 of LiGa(111), with [1-10] along [2-31], in 114.2 Å² and 192 atoms; the film is strained by +1.6% and +1.6% in the plane and −1.5% along its normal", "values": {"work_of_separation_J_per_m2": 1.79, "shortest_distance_across_A": 2.42, "contact_potential_eV": 1.97}, "standard_errors": {}, "definitions": {"work_of_separation_J_per_m2": "The energy to part the interface into two relaxed slabs, with the film still strained.", "shortest_distance_across_A": "The shortest distance between an atom of the substrate and one of the film.", "contact_potential_eV": "The film's work function less the substrate's, on the bare faces that join."}, "search": ["the learned potential PET-MAD, with D3's dispersion, relaxed 32 placings, and has a work of separation of 1.87 J/m² for this one", "LiGa ends, before relaxing and in one cell of its face, in Li, Ga at 0.9 Å, Ga at 1.8 Å, Li at 2.7 Å", "CuAu₃ ends, before relaxing and in one cell of its face, in CuAu₃, CuAu₃ at 2.3 Å"], "other_endings": [], "bonding": "shortest distance across 2.42 Å (Cu–Li, the film's atom first); contacts within 1.17 times their covalent radii and 0.7 Å of both atoms' shortest: Cu–Li 5.3 per nm² at 2.42–2.89 Å, Au–Li 22.8 per nm² at 2.51–3.08 Å, Au–Ga 7.0 per nm² at 2.51–2.80 Å, Cu–Ga 0.9 per nm² at 2.81 Å", "structure": {"cell_A": [[-2.17, 11.278, 0.0], [-8.682, -7.519, 0.0], [0.0, 0.0, 38.4]], "symbols": "Li Ga Ga Li Li Ga Ga Li Li Ga Ga Li Li Ga Ga Li Li Ga Ga Li Li Ga Ga Li Li Ga Ga Li Li Ga Ga Li Li Ga Ga Li Li Ga Ga Li Li Ga Ga Li Li Ga Ga Li Li Ga Ga Li Li Ga Ga Li Li Ga Ga Li Li Ga Ga Li Li Ga Ga Li Li Ga Ga Li Li Ga Ga Li Li Ga Ga Li Li Ga Ga Li Li Ga Ga Li Li Ga Ga Li Li Ga Ga Li Li Ga Ga Li Li Ga Ga Li Li Ga Ga Li Li Ga Ga Li Cu Au Au Au Cu Au Au Au Cu Au Au Au Cu Au Au Au Cu Au Au Au Cu Au Au Au Cu Au Au Au Cu Au Au Au Cu Au Au Au Cu Au Au Au Cu Au Au Au Cu Au Au Au Cu Au Au Au Cu Au Au Au Cu Au Au Au Cu Au Au Au Cu Au Au Au Cu Au Au Au Cu Au Au Au Cu Au Au Au", "substrate_atoms": 112, "positions_from_the_learned_potential_A": [[-6.51, -3.76, 6.98], [-4.34, -2.51, 8.02], [-6.51, -1.26, 8.74], [-6.51, -3.76, 9.72], [-4.35, -2.51, 10.67], [-6.51, -1.26, 11.55], [-6.51, -3.76, 12.43], [-4.34, -2.51, 13.32], [-6.51, -1.25, 14.21], [-6.51, -3.76, 15.09], [-4.33, -2.54, 16.01], [-6.51, -1.27, 16.83], [-6.53, -3.74, 17.82], [-4.32, -2.57, 18.78], [-6.48, -1.35, 19.41], [-4.29, -0.04, 20.38], [-8.68, 0.0, 6.98], [-6.51, 1.25, 8.02], [-8.68, 2.5, 8.74], [-8.68, -0.0, 9.72], [-6.52, 1.25, 10.67], [-8.68, 2.5, 11.55], [-8.68, 0.0, 12.43], [-6.51, 1.25, 13.32], [-8.68, 2.51, 14.21], [-8.68, 0.0, 15.09], [-6.51, 1.24, 15.98], [-8.66, 2.54, 16.8], [-8.67, 0.02, 17.74], [-6.5, 1.21, 18.67], [-8.72, 2.53, 19.36], [-6.68, 2.79, 21.25], [-4.34, 0.0, 6.98], [-2.17, 1.25, 8.02], [-4.34, 2.5, 8.74], [-4.34, -0.0, 9.72], [-2.18, 1.25, 10.67], [-4.34, 2.5, 11.55], [-4.34, 0.0, 12.43], [-2.17, 1.25, 13.32], [-4.34, 2.51, 14.21], [-4.34, 0.0, 15.09], [-2.18, 1.25, 15.99], [-4.38, 2.52, 16.85], [-4.32, -0.06, 17.77], [-2.19, 1.23, 18.69], [-4.37, 2.51, 19.44], [-2.16, 3.62, 20.58], [-6.51, 3.76, 6.98], [-4.34, 5.01, 8.02], [-6.51, 6.26, 8.74], [-6.51, 3.76, 9.72], [-4.35, 5.01, 10.67], [-6.51, 6.26, 11.55], [-6.51, 3.76, 12.43], [-4.34, 5.01, 13.32], [-6.51, 6.27, 14.21], [-6.51, 3.76, 15.09], [-4.33, 5.03, 16.01], [-6.49, 6.24, 16.99], [-6.53, 3.76, 18.06], [-4.33, 5.01, 18.79], [-6.56, 6.17, 19.71], [-4.49, 7.45, 21.25], [-0.0, 0.0, 6.98], [-8.68, 5.01, 8.02], [-8.68, -5.02, 8.74], [-0.0, -0.0, 9.72], [-8.69, 5.01, 10.67], [-8.68, -5.01, 11.55], [0.0, 0.0, 12.43], [-8.68, 5.01, 13.32], [-8.68, -5.01, 14.21], [0.0, 0.0, 15.09], [-8.68, 5.04, 15.99], [-8.7, -5.0, 16.81], [-8.68, -7.52, 17.77], [-8.72, 5.05, 18.7], [-8.76, -4.93, 19.38], [-6.76, -3.86, 20.56], [-2.17, 3.76, 6.98], [-8.68, -2.51, 8.02], [-2.17, 6.26, 8.74], [-2.17, 3.76, 9.72], [-8.69, -2.51, 10.67], [-2.17, 6.26, 11.55], [-2.17, 3.76, 12.43], [-8.68, -2.51, 13.32], [-2.17, 6.27, 14.21], [-2.17, 3.76, 15.09], [-8.71, -2.49, 15.97], [-2.2, 6.28, 16.95], [-2.2, 3.74, 17.81], [-8.72, -2.47, 18.66], [-2.16, 6.3, 19.64], [-8.42, 0.0, 20.36], [-4.34, 7.52, 6.98], [-2.17, 8.77, 8.02], [-2.17, -1.26, 8.74], [-4.34, 7.52, 9.72], [-2.18, 8.77, 10.67], [-2.17, -1.26, 11.55], [-4.34, 7.52, 12.43], [-2.17, 8.77, 13.32], [-2.17, -1.25, 14.21], [-4.34, 7.52, 15.09], [-2.16, 8.75, 15.96], [-2.14, -1.3, 16.83], [-4.33, 7.5, 18.0], [-2.14, 8.76, 18.65], [-2.12, -1.32, 19.41], [-8.67, -7.22, 20.42], [-3.25, -0.67, 31.25], [-2.15, 6.83, 31.42], [-2.7, 9.69, 31.42], [-4.9, 7.78, 31.42], [-6.51, 7.48, 29.12], [-4.33, 9.35, 29.1], [-3.79, 6.55, 29.1], [-4.89, -0.98, 29.1], [-3.25, 8.1, 26.84], [-4.34, 0.58, 26.84], [-3.79, -2.24, 26.84], [-1.62, -0.36, 26.84], [-3.18, -0.57, 24.68], [-2.24, 6.9, 24.6], [-2.74, 9.67, 24.48], [-4.89, 7.78, 24.4], [-4.93, -3.89, 22.3], [-3.4, 9.77, 21.78], [-2.43, 0.95, 22.2], [-3.8, -1.64, 22.42], [-4.33, 4.97, 31.25], [-1.06, 1.19, 31.42], [-1.61, 4.06, 31.42], [-3.82, 2.14, 31.42], [-5.43, 1.84, 29.12], [-3.24, 3.71, 29.1], [-2.7, 0.91, 29.1], [-5.97, 4.65, 29.1], [-2.16, 2.46, 26.84], [-5.42, 6.22, 26.84], [-4.88, 3.4, 26.84], [-2.71, 5.28, 26.84], [-4.37, 4.96, 24.53], [-1.16, 1.4, 24.72], [-1.59, 4.1, 24.34], [-3.78, 2.24, 24.57], [-5.0, 0.69, 22.57], [-4.25, 2.98, 21.93], [-3.04, 5.41, 22.23], [-5.78, 5.24, 22.08], [-7.59, -4.43, 31.25], [-6.49, 3.07, 31.42], [-7.04, 5.94, 31.42], [-9.24, 4.02, 31.42], [-2.17, 11.24, 29.12], [-8.67, 5.59, 29.1], [-8.13, 2.79, 29.1], [-0.55, 2.77, 29.1], [-7.59, 4.34, 26.84], [-8.68, -3.18, 26.84], [-8.13, -6.0, 26.84], [-5.96, -4.12, 26.84], [-7.6, -4.48, 24.48], [-6.44, 2.98, 24.24], [-7.0, 5.83, 24.58], [-9.03, 3.95, 24.62], [-8.63, -7.06, 22.84], [-8.53, 5.3, 22.09], [-6.52, -1.76, 21.93], [-8.86, -4.65, 22.02], [-8.67, 1.21, 31.25], [-5.4, -2.57, 31.42], [-5.95, 0.3, 31.42], [-8.16, -1.61, 31.42], [-1.09, 5.6, 29.12], [-7.58, -0.05, 29.1], [-7.04, -2.85, 29.1], [-1.63, 8.41, 29.1], [-6.51, -1.3, 26.84], [-9.76, 2.46, 26.84], [-9.22, -0.36, 26.84], [-7.05, 1.52, 26.84], [-8.85, 1.26, 24.73], [-5.51, -2.66, 24.52], [-5.94, 0.1, 24.77], [-8.14, -1.66, 24.49], [-9.1, -2.1, 22.07], [-7.56, 0.63, 22.65], [-9.16, 2.62, 21.85], [-1.67, 7.68, 21.94]], "relaxed_positions_A": [[-6.51, -3.76, 6.98], [-4.34, -2.51, 8.02], [-6.51, -1.26, 8.74], [-6.51, -3.76, 9.72], [-4.35, -2.51, 10.67], [-6.51, -1.26, 11.55], [-6.51, -3.76, 12.43], [-4.34, -2.51, 13.32], [-6.51, -1.25, 14.21], [-6.51, -3.76, 15.09], [-4.33, -2.53, 16.02], [-6.5, -1.26, 16.82], [-6.52, -3.72, 17.83], [-4.33, -2.58, 18.85], [-6.49, -1.33, 19.44], [-4.36, -0.01, 20.41], [-8.68, 0.0, 6.98], [-6.51, 1.25, 8.02], [-8.68, 2.5, 8.74], [-8.68, -0.0, 9.72], [-6.52, 1.25, 10.67], [-8.68, 2.5, 11.55], [-8.68, 0.0, 12.43], [-6.51, 1.25, 13.32], [-8.68, 2.51, 14.21], [-8.68, 0.0, 15.09], [-6.51, 1.25, 15.99], [-8.65, 2.55, 16.8], [-8.68, 0.03, 17.76], [-6.49, 1.21, 18.69], [-8.7, 2.56, 19.37], [-6.64, 2.86, 21.22], [-4.34, 0.0, 6.98], [-2.17, 1.25, 8.02], [-4.34, 2.5, 8.74], [-4.34, -0.0, 9.72], [-2.18, 1.25, 10.67], [-4.34, 2.5, 11.55], [-4.34, 0.0, 12.43], [-2.17, 1.25, 13.32], [-4.34, 2.51, 14.21], [-4.34, 0.0, 15.09], [-2.17, 1.25, 16.0], [-4.37, 2.52, 16.85], [-4.3, -0.07, 17.79], [-2.19, 1.24, 18.73], [-4.37, 2.53, 19.46], [-2.15, 3.62, 20.58], [-6.51, 3.76, 6.98], [-4.34, 5.01, 8.02], [-6.51, 6.26, 8.74], [-6.51, 3.76, 9.72], [-4.35, 5.01, 10.67], [-6.51, 6.26, 11.55], [-6.51, 3.76, 12.43], [-4.34, 5.01, 13.32], [-6.51, 6.27, 14.21], [-6.51, 3.76, 15.09], [-4.34, 5.04, 16.02], [-6.49, 6.25, 17.03], [-6.5, 3.78, 18.07], [-4.34, 5.03, 18.86], [-6.56, 6.2, 19.77], [-4.45, 7.43, 21.27], [-0.0, 0.0, 6.98], [-8.68, 5.01, 8.02], [-8.68, -5.02, 8.74], [-0.0, -0.0, 9.72], [-8.69, 5.01, 10.67], [-8.68, -5.01, 11.55], [0.0, 0.0, 12.43], [-8.68, 5.01, 13.32], [-8.68, -5.01, 14.21], [0.0, 0.0, 15.09], [-8.67, 5.05, 16.0], [-8.69, -4.99, 16.82], [-8.68, -7.52, 17.79], [-8.7, 5.06, 18.75], [-8.76, -4.92, 19.42], [-6.78, -3.81, 20.58], [-2.17, 3.76, 6.98], [-8.68, -2.51, 8.02], [-2.17, 6.26, 8.74], [-2.17, 3.76, 9.72], [-8.69, -2.51, 10.67], [-2.17, 6.26, 11.55], [-2.17, 3.76, 12.43], [-8.68, -2.51, 13.32], [-2.17, 6.27, 14.21], [-2.17, 3.76, 15.09], [-8.71, -2.48, 15.99], [-2.2, 6.29, 16.99], [-2.22, 3.75, 17.84], [-8.73, -2.46, 18.71], [-2.16, 6.3, 19.72], [-8.42, 0.06, 20.37], [-4.34, 7.52, 6.98], [-2.17, 8.77, 8.02], [-2.17, -1.26, 8.74], [-4.34, 7.52, 9.72], [-2.18, 8.77, 10.67], [-2.17, -1.26, 11.55], [-4.34, 7.52, 12.43], [-2.17, 8.77, 13.32], [-2.17, -1.25, 14.21], [-4.34, 7.52, 15.09], [-2.15, 8.76, 15.98], [-2.13, -1.31, 16.85], [-4.33, 7.51, 18.05], [-2.14, 8.75, 18.72], [-2.14, -1.29, 19.47], [-8.63, -7.21, 20.43], [-3.28, -0.68, 31.26], [-2.18, 6.81, 31.43], [-2.73, 9.68, 31.43], [-4.93, 7.77, 31.43], [-6.54, 7.47, 29.13], [-4.36, 9.34, 29.11], [-3.82, 6.54, 29.11], [-4.92, -1.0, 29.11], [-3.28, 8.09, 26.85], [-4.37, 0.57, 26.85], [-3.82, -2.25, 26.85], [-1.65, -0.37, 26.85], [-3.24, -0.56, 24.71], [-2.32, 6.88, 24.65], [-2.79, 9.66, 24.52], [-4.96, 7.78, 24.44], [-4.89, -3.89, 22.27], [-3.3, 9.72, 21.77], [-2.36, 0.93, 22.1], [-3.71, -1.66, 22.41], [-4.36, 4.96, 31.26], [-1.09, 1.18, 31.43], [-1.64, 4.04, 31.43], [-3.85, 2.13, 31.43], [-5.46, 1.83, 29.13], [-3.27, 3.7, 29.11], [-2.73, 0.9, 29.11], [-6.0, 4.64, 29.11], [-2.2, 2.45, 26.85], [-5.45, 6.21, 26.85], [-4.91, 3.39, 26.85], [-2.74, 5.27, 26.85], [-4.37, 4.94, 24.56], [-1.2, 1.36, 24.72], [-1.62, 4.08, 24.38], [-3.79, 2.22, 24.6], [-4.89, 0.64, 22.68], [-4.23, 2.95, 21.95], [-2.98, 5.39, 22.24], [-5.72, 5.25, 22.14], [-7.62, -4.44, 31.26], [-6.52, 3.06, 31.43], [-7.07, 5.92, 31.43], [-9.28, 4.01, 31.43], [-2.2, 11.23, 29.13], [-8.7, 5.58, 29.11], [-8.16, 2.78, 29.11], [-0.58, 2.76, 29.11], [-7.62, 4.33, 26.85], [-8.71, -3.19, 26.85], [-8.16, -6.01, 26.85], [-5.99, -4.13, 26.85], [-7.63, -4.49, 24.55], [-6.44, 2.98, 24.28], [-7.05, 5.8, 24.6], [-9.03, 3.9, 24.65], [-8.59, -7.08, 22.87], [-8.5, 5.29, 22.07], [-6.44, -1.73, 21.96], [-8.84, -4.67, 22.06], [-8.7, 1.2, 31.26], [-5.43, -2.58, 31.43], [-5.98, 0.29, 31.43], [-8.19, -1.63, 31.43], [-1.12, 5.59, 29.13], [-7.61, -0.06, 29.11], [-7.08, -2.86, 29.11], [-1.66, 8.4, 29.11], [-6.54, -1.31, 26.85], [-9.79, 2.45, 26.85], [-9.25, -0.37, 26.85], [-7.08, 1.51, 26.85], [-8.93, 1.18, 24.7], [-5.55, -2.69, 24.52], [-6.0, 0.06, 24.8], [-8.19, -1.67, 24.48], [-9.03, -2.14, 22.0], [-7.48, 0.69, 22.65], [-9.11, 2.62, 21.85], [-1.56, 7.65, 22.09]], "largest_force_eV_per_A": 0.046}, "notes_on_the_results": {"warnings": ["The joined cell has rearranged, moving an atom of Li in LiGa by 1.2 Å and an atom of Au in CuAu₃ by 1.4 Å, and another search could end elsewhere."]}, "run_times": ["structure search with the learned potential PET-MAD and D3 (192 atoms): 393 s on 16 vCPUs (AMD EPYC).", "r²SCAN+rVV10 relaxation of a slab in our DFT code, 3 runs (80 to 192 atoms): 93 to 567 s each on 16 vCPUs (AMD EPYC, Intel Xeon).", "r²SCAN+rVV10 single point of a slab in our DFT code (192 atoms): 528 s on 60 vCPUs (Intel Xeon).", "r²SCAN+rVV10 single point of a slab in our DFT code, 2 runs (80 to 112 atoms): 72 to 108 s each on 16 vCPUs (AMD EPYC)."]}